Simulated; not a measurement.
{"formula": "Ba2Nb2O7", "space_group": "Cmc2_1", "property": "point defect", "of": {"defect": "interstitial Nb"}, "method": {"name": "r²SCAN supercell at one k-point, searched from several starting structures in PBEsol, relaxed in VASP, given its energies by single points in our DFT code, corrected for its size, and set against HSE06's band edges", "program": "VASP 6.6.1 for the supercells' structures, with our DFT code for their energies, our DFT code for the band edges and the permittivity, and pydefect 0.10.1 for the correction", "known_error": "This sort of defect wasn't checked systematically, but donors' levels deeper than 0.1 eV were 0.4 eV from measured ones on average, and anion vacancies' 0.6 eV; formation energies were 0.5 eV off for Schottky and Frenkel pairs, nearly all in halides, and a like calculation of neutral oxygen vacancies was 0.8 eV off. All those tests but the oxygen vacancies' had VASP's energies for the supercells, and not our DFT code's. The cells weren't relaxed again in our DFT code, which would usually change the energies only slightly. A capture's relaxation and emission peak are more sensitive to that."}, "notes": ["Charges from +5 to +1 were calculated, in a supercell of 88 atoms whose images lie 10.0 Å apart. There, at one mean-value k-point, away from Γ, VASP relaxed 14 defect structures with PBEsol, and then, with r²SCAN, the best at each charge that the defect held. A relaxation stops, often at its first step in the second functional, once it is predicted to gain under 4 meV more in the first or 8 meV in the second, and that gain is counted. One that runs out of steps may have up to 50 meV left. The size correction (after Kumagai and Oba) uses a static permittivity of 25 to 195 by axis.", "The remaining notes are on the crystal's structure and ground state.", "In a wide-gap oxide of Ti, V, Nb, Ta, Mo or W, the gap in r²SCAN is typically 0 to 15% below the measured edge of absorption, by our tests."], "caution": "Some of these results are doubtful; see the notes after them.", "structure": {"cell": {"a": 4.018, "b": 27.277, "c": 6.019}, "sites": [["Ba", "4a", 0, 0.0514, 0], ["Ba", "4a", 0, 0.2008, 0.4276], ["Nb", "4a", 0, 0.3364, 0.451], ["Nb", "4a", 0, 0.4389, 0.9934], ["O", "4a", 0, 0.0531, 0.5242], ["O", "4a", 0, 0.1527, 0.9833], ["O", "4a", 0, 0.2873, 0.6632], ["O", "4a", 0, 0.2968, 0.2116], ["O", "4a", 0, 0.3906, 0.7828], ["O", "4a", 0, 0.403, 0.2788], ["O", "4a", 0, 0.4941, 0.7899]], "relaxed_in": "r²SCAN", "starting_structure": "a guess, made by putting other elements into another crystal's structure, and relaxing or resizing it with learned potentials"}, "values": {"host_band_gap_eV": 4.26, "stable_charges": [5, 4, 3, 2, 1], "further_charges_may_be_stable": true, "transition_levels": [{"charges": "+5/+4", "above_valence_band_eV": 3.68, "below_conduction_band_eV": 0.58}, {"charges": "+4/+3", "above_valence_band_eV": 3.72, "below_conduction_band_eV": 0.53}, {"charges": "+3/+2", "above_valence_band_eV": null, "below_conduction_band_eV": null}, {"charges": "+2/+1", "above_valence_band_eV": null, "below_conduction_band_eV": null}], "formation_energy_with_fermi_level_at_valence_band_top_eV": {"+5": -15.87, "+4": -12.19, "+3": -8.47, "+2": null, "+1": null}, "formation_energy_with_fermi_level_in_mid_gap_eV": -5.22, "growth_for_these_energies": {"favours_the_defect": "most", "chemical_potentials_from_elements_at_0_K_eV": {"Nb": -1.07}, "in_equilibrium_with": ["the phases into which the crystal would decompose, in its place", "solid BaNb₂O₆ from the Materials Project", "solid Ba₅Nb₄O₁₅ from the Materials Project", "solid Ba₉Nb₁₀O₃₀ from the Materials Project"]}, "opposite_growth": {"chemical_potentials_from_elements_at_0_K_eV": {"Nb": -7.82}, "in_equilibrium_with": ["the phases into which the crystal would decompose, in its place", "O₂ gas at 1000 K and 1 bar", "solid BaNb₂O₆ from the Materials Project", "solid Ba₅Nb₄O₁₅ from the Materials Project"], "adds_to_formation_energy_eV": 6.75}, "unpaired_electrons": {"+5": 0, "+4": 1, "+3": 0, "+2": null}, "capture_of_a_carrier": {"charge_before": 4, "captures": "hole", "zero_phonon_line_eV": 3.68, "relaxation_energy_eV": 0.37, "mean_phonon_energy_meV": 80, "huang_rhys_factor": null, "classical_barrier_to_nonradiative_capture_eV": null, "emission_peak_if_radiative_eV": 3.31, "emission_width_at_300_K_eV": 0.42}}, "ground_state": {"method": "r²SCAN", "program": "our DFT code", "energy_above_hull_meV_per_atom": 10, "magnetic_order": "none"}, "notes_on_the_results": {"notes": ["Aligned by the mean electrostatic potential, HSE06's valence-band top lies 0.73 eV below r²SCAN's, and its conduction-band bottom 0.30 eV above r²SCAN's, whose gap is 3.23 eV with the supercell's settings. Unless it is said below, a deep level stays put while those edges move, so its depth changes by that edge's shift.", "The formation energies and levels are from single points in our DFT code with r²SCAN, at the same k-point, on the structures that VASP relaxed: the perfect cell's and the defect's at charges of +5, +4, +3, +2 and +1, and also as the trapped electron distorts it. The elements' energies are our DFT code's too, as the chemical potentials are. The structures, the spins, the orbitals that decide which states count, the band masses and the relaxation that follows a capture are VASP's. So are r²SCAN's own gap and band edges above, and the energy by which the perfect crystal traps a carrier, which therefore compares only roughly with the energies here.", "The level (+2/+1) isn't given: a further electron may well be held like the one before it, but this method can't show how deeply. It isn't known whether the defect can turn negative. At a charge of +2 the electron has a wide orbital made of the band's own states, so that electron's energy is counted from the conduction-band bottom, and moves with it from r²SCAN to HSE06.", "At a charge of +3, it has 6 O at 1.99 to 2.16 Å, and 2 Ba atoms have moved 0.9 to 1.1 Å away from it. At a charge of +2, with one unpaired electron and 66% of the atoms' spin on four Nb, it has 6 O at 1.99 to 2.15 Å, and 3 Ba atoms have moved 0.9 to 1.1 Å away from it. At a charge of +4, with one unpaired electron and 42% of the atoms' spin on two Nb, it has 7 O at 1.96 to 2.30 Å, and 3 Ba atoms have moved 1.0 to 1.1 Å away from it. At a charge of +5, it has 7 O at 1.98 to 2.31 Å, and 3 Ba atoms have moved 0.9 to 1.0 Å away from it.", "These energies put the crystal 10 meV per atom above its competing phases of other formulas, which is within the functional's error, so it is taken as level with them, which narrows the chemical potentials' range or fixes them. From its element at 0 K, whatever else that would form, it costs 1.07 eV less.", "At a charge of +4 the defect can capture a hole from the valence-band top, which frees 3.68 eV. The atoms then move, by 5.5 amu^½ Å in mass-weighted distance, and give 0.37 eV to phonons, so the emission peaks at 3.31 eV. Of that relaxation, 0.18 eV is the correction for the cell's size, mostly for the ions' polarisation beyond it. The motion and its forces are only those within the cell. By the forces that set off that motion, the phonons' mean energy is 80 meV. That makes the band 0.40 eV wide at half its height in the cold, and 0.42 eV at 300 K. The classical barrier to capture and the Huang–Rhys factor are too sensitive to the small forces that were left on the initial structure to be given. Any error in HSE06's gap passes into these energies. Stiff modes rule the phonons' mean energy, and far softer ones the atoms' motion, so a Huang–Rhys factor made from that energy couldn't be trusted. This isn't the light of a transition within Nb's own d or f shells, which wasn't calculated. The hole is taken from its band's edge, though by this method it first traps itself in this crystal, by 0.69 eV, which would lower the zero-phonon line by as much. In our tests in GaN, this method's emission peaks were 0.15 to 0.9 eV too low.", "Where Nb has a partly filled d or f shell, its levels are less sure, since r²SCAN misplaces such a shell. At a charge of +5 the correction for the cell's size is 0.6 eV. It takes the charge as a point, and hasn't been tested here at so high a charge, so what rests on that state is less sure than usual.", "Whether a charge more negative than +1 is stable isn't known, since that turns on an energy that this method can't give.", "These numbers aren't settled, and are only for information. With the Fermi level at the valence-band top, the formation energy came out at −0.11 eV or less at a charge of +1 and 4.14 eV or less at 0. A bound isn't a run's energy, but that of the next charge with a weakly bound carrier added.", "O₂ is taken as no richer than at 1000 K and 1 bar, and all else is at 0 K. With the Fermi level near enough to the valence-band top its energy is below zero, so it would form until it had pushed the Fermi level back.", "The charge +4 is stable by only 0.02 eV, which is within this method's error, so it may not be stable at all. Each charge's spin was chosen at a k-point that splits degenerate levels, and in PBEsol unless another came close there, so a higher one may be the true one. Only its likeliest places were calculated, so a lower one may have been missed. Only the nearest neighbours are listed, so longer bonds may be left out. In such a compound of Nb, HSE06's gap may be too wide as well as too narrow, and the levels' depths err with it. The edges' error also passes into the formation energies of charged states, and of those with a shallow or localised carrier.", "At some charges this defect may be lower with a carrier that traps itself beside it, since such a trap wasn't sought at every charge. So the values that this is likeliest to change aren't given, and the others are for the structures that were found."]}, "run_times": {"this_property": ["Our DFT code, r²SCAN single point (22 atoms, 40 k-points): 19 s on 4 vCPUs (AMD EPYC).", "Our DFT code, HSE06 single point (22 atoms, 36 k-points): 82 s on 16 vCPUs (AMD EPYC).", "Our DFT code, r²SCAN single point with band energies (22 atoms, 100 k-points, bands at 4 k-points): 35 s on 4 vCPUs (AMD EPYC).", "Our DFT code, r²SCAN DFPT Γ-point phonons, permittivity and Born charges with their ground state (22 atoms, 40 k-points, further k-points of its own for the field's response): 1.8 min on 16 vCPUs (AMD EPYC).", "Our DFT code, r²SCAN DFPT Γ-point phonons with their ground state (22 atoms, 120 k-points): 3.3 min on 16 vCPUs (AMD EPYC).", "pydefect, finite-size charge corrections, 28 runs: 2 to 16 s each on 4 vCPUs (AMD EPYC), summing to 1.9 min.", "Our DFT code, r²SCAN single point, 7 runs (1 k-point): from 23 s (88 atoms) to 97 s (89 atoms, charged cell) on 4 vCPUs (Intel Xeon), summing to 6.7 min.", "Our DFT code, r²SCAN single point with band energies (22 atoms, 100 k-points, bands at 14 k-points): 78 s on 4 vCPUs (Intel Xeon).", "Its runs, timed or not, include those on the perfect crystal, and any on an element, but not those behind its hull of competing phases."]}}